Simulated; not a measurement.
{"formula": "Ce2NiSe4", "space_group": "P2_1/m", "property": "magnetic ground state among collinear orders", "method": {"name": "r²SCAN", "program": "dft", "known_error": "On compounds of Ce, Yb and the actinides in our tests, it told rightly whether a magnet has a net moment or is an antiferromagnet in 29 of 41, and gave moments to 30 of 43 that have no magnetic order. Its competing phases and elements may have used any of our builds. Put on one zero, their energies agreed within 0.13 meV per atom in nine of ten, but about one magnetic run in fifty ended in another state."}, "notes": ["The moments are spins alone, and a site's is that within a sphere whose radius is about 0.4 of its atom's shortest bond.", "A label such as Ce1 counts that element's sites, in the structure's order.", "The polarisation is averaged over about 0.1 eV.", "Moments that are too large can reverse the polarisation's sign, as they do in iron.", "r²SCAN leaves the 4f electron of trivalent Ce at the Fermi level, which can make an insulator a metal. A partly filled 4f shell has several states in r²SCAN, and a calculation can end in one that is up to 0.1 eV per atom above the lowest.", "In our tests r²SCAN made most magnetic metals' net moments too large, a few by over half. A weak moment can be several times too large, and even a large one may not be real.", "Without a U, r²SCAN can turn an insulating sulfide or selenide with moments into a metal, as r²SCAN did GaV₄S₈ in our tests, though most such metals had no gap in HSE06 either.", "The moment on Ce is the spin alone, without the orbital moment, which opposes the spin and is usually larger."], "caution": "Some of these results are doubtful; see the notes after them.", "structure": {"cell": {"a": 6.976, "b": 5.964, "c": 8.385, "beta": 106.98}, "sites": [["Ce", "2e", 0.2293, 0.25, 0.4303], ["Ce", "2e", 0.2409, 0.25, 0.9375], ["Ni", "2e", 0.7521, 0.25, 0.8187], ["Se", "2e", 0.9182, 0.25, 0.1028], ["Se", "2e", 0.9239, 0.25, 0.613], ["Se", "4f", 0.4925, 0.5046, 0.7456]], "relaxed_in": "r²SCAN", "starting_structure": "a calculated one from the Alexandria database"}, "values": {"magnetic_order": "ferrimagnetic", "kind_of_order_is_decided_in_this_method": false, "net_moment_μB_per_formula_unit": 1.28, "magnetisation_T": 0.09, "site_moments_μB": {"Ce1": 0.99, "Ce2": 0.91, "Ni": -0.58, "Se1": -0.05, "Se2": -0.04}, "spin_polarisation_at_fermi_level_percent": 77, "list_of_orders": [{"order": "spins opposed in none of the Ni–Ni pairs at 4.90 Å, all at 6.06 Å, none of the Ce1–Ce2 pairs at 4.15 Å and all of the Ce2–Ni pairs at 3.26 Å", "energy_meV_per_magnetic_atom": -3.3}, {"order": "the ground state's order (spins opposed in none of the Ni–Ni pairs at 4.90 Å, none at 6.06 Å, none of the Ce1–Ce2 pairs at 4.15 Å and all of the Ce2–Ni pairs at 3.26 Å)", "energy_meV_per_magnetic_atom": -2.5}, {"order": "spins opposed in half of the Ni–Ni pairs at 4.90 Å, half at 6.06 Å, none of the Ce1–Ce2 pairs at 4.15 Å and all of the Ce2–Ni pairs at 3.26 Å (0.4 μB on Ni)", "energy_meV_per_magnetic_atom": -1.6}, {"order": "spins opposed in all of the Ni–Ni pairs at 4.90 Å, all at 6.06 Å, half of the Ce1–Ce2 pairs at 4.15 Å and all of the Ce2–Ni pairs at 3.26 Å", "energy_meV_per_magnetic_atom": 0.8}]}, "ground_state": {"method": "r²SCAN", "program": "dft", "energy_above_hull_meV_per_atom": 55}, "notes_on_the_results": {"notes": ["By their coarse meshes of k-points, the list's energies can be several meV off.", "The magnetic order is undecided, since the lowest states are too close to rank with confidence. One of them has opposed spins and no net moment, and the values are for another. Spins are opposed in all of the Ce2–Ni pairs at 3.26 Å and in all at 3.61 Å.", "This is the lowest state found from 49 collinear starts. The list's distances and energies, per Ce or Ni atom, are from rougher runs with fewer k-points, on the structure relaxed from parallel spins. With the two compared states relaxed and with the full k-points, the lowest of them no longer lies lower. Some spins of a parallel start turned over by themselves, so there is no relaxed parallel state to compare with. The list leaves out further states, from 0.0 up."]}}